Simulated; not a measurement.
{"material": "amorphous Al₀.₅La₀.₅O₀.₉₁N₀.₃₉ on GaN", "family": "amorphous insulators on GaN and silicon carbide", "design": {"channel": "GaN", "host": "Al", "guest": "La", "share": 0.5, "nitrogen": 0.3}, "what": "one periodic stack of amorphous Al₀.₅La₀.₅O₀.₉₁N₀.₃₉ and GaN(0001), with two interfaces", "formula": "Al25Ga120La25H18N142O51", "method": "Quenched from the melt with the learned potential PET-MAD, and partly relaxed in r²SCAN with the channel's inner planes held. The barriers use this stack's line-up, HSE06 edges for the channel, and dielectric-dependent PBE0 edges for the vibrating glass. The channel is two mirrored halves, whose backs are capped with hydrogen and face each other across a gap.", "check_against_measurements": {"summary": "Barriers for holes were compared with 18 photoemission values from three groups, mostly of simple oxides on GaN. A change of insulator within one group's values was 0.63 eV off, against 1.03 eV for predicting no change, but among the metal oxides alone it was hardly better than predicting no change. Barriers for electrons failed the same check (1.6 eV off, no better than no change), and oxynitrides, the interface's own dipole and the other properties are unchecked.", "properties": {"barrier for holes": {"bar": "missed, with an error in a change of 0.63 eV, where 0.5 was allowed and predicting no change gives 1.03", "least_change_taken_as_resolved": "0.65 eV"}}, "failed": {"barrier for electrons": "an error in a change of 1.63 eV, against a bar of 0.50 and 1.60 for predicting no change"}}, "known_limit": "Against 12 measured cases on GaN and SiC, ten of this method's conduction edges were within about 0.8 eV, as often high as low. MgO's was about 3 eV too low, and that of an oxide of Al and Ti 1.5 eV too high. So a change in the barrier for electrons between insulators was no better than predicting none.", "caveats": ["By our own rule, a cell is partly crystallised if its cations' strongest Bragg peak is over half a perfect crystal's. Glassy ones have 0.15 to 0.4 of it, and some lie between.", "The hybrid's gaps of these glasses can miss those of real films by about 2 eV either way. Silica's is 9.9 eV against a measured 8.9 (Afanas'ev and Stesmans, 2000), and MgO's barriers on GaN are 2.3 eV for holes and 0.1 for electrons, against a measured 1.2 and 2.8 (Supardan and colleagues, 2019)."], "against_photoemission": "This very pair wasn't compared. In the check's Al₂O₃ on GaN, the insulator's conduction edge over the channel's valence edge is 0.13 eV above the median of 3 series of measurements (whose values span 0.8 eV), and the barrier for holes is within 0.1 eV of the median of 2 series of measurements (whose values span 0.8 eV). In the check's Al₀.₆₄Ti₀.₃₆O₁.₆₈ on GaN, the insulator's conduction edge over the channel's valence edge is 1.55 eV above one group's measured value, and the barrier for holes is 0.66 eV above one group's measured value. In the check's La₂O₃ on GaN, the barrier for holes is 0.97 eV below one group's measured value. Nitrogen moves the valence edge, and this design may miss by another amount.", "quench_ps": 13.8, "partly_crystallised": false, "strongest_bragg_peak_of_the_cations": 0.226, "barriers_ev": {"electrons": 1.213, "holes": -0.14}, "r2scan_gap_at_one_k_point_ev": 1.661, "largest_force_left_ev_angstrom": 0.094, "structure_from_learned_potential": {"lattice_angstrom": [[9.567, 5.524, 0.0], [-9.567, 5.524, 0.0], [0.0, 0.0, 48.513]], "sites_fractional": [["Ga", 0.0019, 0.5017, 0.5704], ["Ga", 0.1661, 0.8362, 0.5819], ["Ga", 0.995, 0.999, 0.5807], ["Ga", 0.1653, 0.3316, 0.5801], ["Ga", 0.333, 0.667, 0.575], ["Ga", 0.332, 0.1652, 0.5778], ["Ga", 0.4953, 0.4957, 0.5761], ["Ga", 0.6632, 0.8269, 0.5794], ["Ga", 0.5051, 0.0003, 0.5805], ["Ga", 0.67, 0.3337, 0.5757], ["Ga", 0.8347, 0.6635, 0.5802], ["Ga", 0.8354, 0.1718, 0.5791], ["N", 0.1661, 0.6723, 0.5649], ["N", 0.3347, 0.9966, 0.5667], ["N", 0.1632, 0.165, 0.5657], ["N", 0.3289, 0.4968, 0.5637], ["N", 0.5018, 0.8343, 0.565], ["N", 0.5008, 0.3313, 0.5645], ["N", 0.668, 0.6632, 0.5657], ["N", 0.829, 0.0, 0.5664], ["N", 0.6678, 0.1651, 0.565], ["N", 0.8354, 0.502, 0.5634], ["N", 0.9999, 0.8331, 0.5663], ["N", 0.0012, 0.3339, 0.5646], ["Ga", 0.1682, 0.6701, 0.5239], ["Ga", 0.3336, 0.9989, 0.5258], ["Ga", 0.1657, 0.166, 0.5254], ["Ga", 0.3322, 0.4986, 0.5242], ["Ga", 0.5018, 0.8349, 0.5249], ["Ga", 0.4994, 0.3327, 0.5243], ["Ga", 0.6675, 0.6669, 0.5252], ["Ga", 0.8331, 0.9996, 0.5257], ["Ga", 0.6666, 0.1653, 0.5248], ["Ga", 0.8321, 0.5011, 0.5233], ["Ga", 0.0005, 0.8337, 0.5259], ["Ga", 0.0003, 0.3311, 0.5239], ["N", 0.0, 0.5, 0.5116], ["N", 0.1667, 0.8333, 0.5116], ["N", 0.0, 0.0, 0.5116], ["N", 0.1667, 0.3333, 0.5116], ["N", 0.3333, 0.6667, 0.5116], ["N", 0.3333, 0.1667, 0.5116], ["N", 0.5, 0.5, 0.5116], ["N", 0.6667, 0.8333, 0.5116], ["N", 0.5, 0.0, 0.5116], ["N", 0.6667, 0.3333, 0.5116], ["N", 0.8333, 0.6667, 0.5116], ["N", 0.8333, 0.1667, 0.5116], ["Ga", 0.0, 0.5, 0.4713], ["Ga", 0.1667, 0.8333, 0.4713], ["Ga", 0.0, 0.0, 0.4713], ["Ga", 0.1667, 0.3333, 0.4713], ["Ga", 0.3333, 0.6667, 0.4713], ["Ga", 0.3333, 0.1667, 0.4713], ["Ga", 0.5, 0.5, 0.4713], ["Ga", 0.6667, 0.8333, 0.4713], ["Ga", 0.5, 0.0, 0.4713], ["Ga", 0.6667, 0.3333, 0.4713], ["Ga", 0.8333, 0.6667, 0.4713], ["Ga", 0.8333, 0.1667, 0.4713], ["N", 0.1667, 0.6667, 0.4581], ["N", 0.3333, 1.0, 0.4581], ["N", 0.1667, 0.1667, 0.4581], ["N", 0.3333, 0.5, 0.4581], ["N", 0.5, 0.8333, 0.4581], ["N", 0.5, 0.3333, 0.4581], ["N", 0.6667, 0.6667, 0.4581], ["N", 0.8333, 1.0, 0.4581], ["N", 0.6667, 0.1667, 0.4581], ["N", 0.8333, 0.5, 0.4581], ["N", 0.0, 0.8333, 0.4581], ["N", 1.0, 0.3333, 0.4581], ["Ga", 0.1667, 0.6667, 0.4177], ["Ga", 0.3333, 1.0, 0.4177], ["Ga", 0.1667, 0.1667, 0.4177], ["Ga", 0.3333, 0.5, 0.4177], ["Ga", 0.5, 0.8333, 0.4177], ["Ga", 0.5, 0.3333, 0.4177], ["Ga", 0.6667, 0.6667, 0.4177], ["Ga", 0.8333, 1.0, 0.4177], ["Ga", 0.6667, 0.1667, 0.4177], ["Ga", 0.8333, 0.5, 0.4177], ["Ga", 0.0, 0.8333, 0.4177], ["Ga", 1.0, 0.3333, 0.4177], ["N", 0.0, 0.5, 0.4046], ["N", 0.1667, 0.8333, 0.4046], ["N", 0.0, 0.0, 0.4046], ["N", 0.1667, 0.3333, 0.4046], ["N", 0.3333, 0.6667, 0.4046], ["N", 0.3333, 0.1667, 0.4046], ["N", 0.5, 0.5, 0.4046], ["N", 0.6667, 0.8333, 0.4046], ["N", 0.5, 0.0, 0.4046], ["N", 0.6667, 0.3333, 0.4046], ["N", 0.8333, 0.6667, 0.4046], ["N", 0.8333, 0.1667, 0.4046], ["Ga", 0.0, 0.5, 0.3642], ["Ga", 0.1667, 0.8333, 0.3642], ["Ga", 0.0, 0.0, 0.3642], ["Ga", 0.1667, 0.3333, 0.3642], ["Ga", 0.3333, 0.6667, 0.3642], ["Ga", 0.3333, 0.1667, 0.3642], ["Ga", 0.5, 0.5, 0.3642], ["Ga", 0.6667, 0.8333, 0.3642], ["Ga", 0.5, 0.0, 0.3642], ["Ga", 0.6667, 0.3333, 0.3642], ["Ga", 0.8333, 0.6667, 0.3642], ["Ga", 0.8333, 0.1667, 0.3642], ["N", 0.1667, 0.6667, 0.351], ["N", 0.3333, 1.0, 0.351], ["N", 0.1667, 0.1667, 0.351], ["N", 0.3333, 0.5, 0.351], ["N", 0.5, 0.8333, 0.351], ["N", 0.5, 0.3333, 0.351], ["N", 0.6667, 0.6667, 0.351], ["N", 0.8333, 1.0, 0.351], ["N", 0.6667, 0.1667, 0.351], ["N", 0.8333, 0.5, 0.351], ["N", 0.0, 0.8333, 0.351], ["N", 1.0, 0.3333, 0.351], ["H", 0.3333, 1.0, 0.33], ["H", 0.1667, 0.1667, 0.33], ["H", 0.3333, 0.5, 0.33], ["H", 0.5, 0.8333, 0.33], ["H", 0.6667, 0.6667, 0.33], ["H", 0.6667, 0.1667, 0.33], ["H", 0.8333, 0.5, 0.33], ["H", 0.0, 0.8333, 0.33], ["H", 1.0, 0.3333, 0.33], ["Ga", 0.997, 0.497, 0.0005], ["Ga", 0.1684, 0.833, 0.0015], ["Ga", 0.0064, 0.0, 0.0021], ["Ga", 0.1618, 0.3331, 0.9967], ["Ga", 0.3345, 0.6641, 0.0003], ["Ga", 0.3351, 0.1691, 0.0006], ["Ga", 0.4976, 0.4993, 0.9983], ["Ga", 0.6672, 0.8325, 0.0001], ["Ga", 0.5011, 0.9996, 0.0039], ["Ga", 0.6672, 0.3338, 0.0016], ["Ga", 0.8293, 0.6633, 0.0015], ["Ga", 0.8343, 0.1644, 1.0], ["N", 0.167, 0.6646, 0.0125], ["N", 0.3328, 0.0021, 0.0142], ["N", 0.1698, 0.172, 0.013], ["N", 0.3313, 0.4972, 0.0123], ["N", 0.5002, 0.8296, 0.014], ["N", 0.4994, 0.3351, 0.0132], ["N", 0.6623, 0.664, 0.0135], ["N", 0.8357, 0.9985, 0.0128], ["N", 0.6697, 0.1673, 0.0137], ["N", 0.8331, 0.4996, 0.0142], ["N", 0.9996, 0.8286, 0.0137], ["N", 0.9978, 0.3311, 0.0134], ["Ga", 0.1668, 0.666, 0.0535], ["Ga", 0.3329, 0.0008, 0.0543], ["Ga", 0.1677, 0.1688, 0.0534], ["Ga", 0.3329, 0.4989, 0.0529], ["Ga", 0.5001, 0.8317, 0.0541], ["Ga", 0.4997, 0.3341, 0.0536], ["Ga", 0.6654, 0.6658, 0.0536], ["Ga", 0.8333, 0.9999, 0.0535], ["Ga", 0.6683, 0.1675, 0.054], ["Ga", 0.8337, 0.5001, 0.0541], ["Ga", 0.9997, 0.8324, 0.054], ["Ga", 0.0004, 0.3329, 0.0533], ["N", 0.0, 0.5, 0.0667], ["N", 0.1667, 0.8333, 0.0667], ["N", 0.0, 0.0, 0.0667], ["N", 0.1667, 0.3333, 0.0667], ["N", 0.3333, 0.6667, 0.0667], ["N", 0.3333, 0.1667, 0.0667], ["N", 0.5, 0.5, 0.0667], ["N", 0.6667, 0.8333, 0.0667], ["N", 0.5, 0.0, 0.0667], ["N", 0.6667, 0.3333, 0.0667], ["N", 0.8333, 0.6667, 0.0667], ["N", 0.8333, 0.1667, 0.0667], ["Ga", 0.0, 0.5, 0.1071], ["Ga", 0.1667, 0.8333, 0.1071], ["Ga", 0.0, 0.0, 0.1071], ["Ga", 0.1667, 0.3333, 0.1071], ["Ga", 0.3333, 0.6667, 0.1071], ["Ga", 0.3333, 0.1667, 0.1071], ["Ga", 0.5, 0.5, 0.1071], ["Ga", 0.6667, 0.8333, 0.1071], ["Ga", 0.5, 0.0, 0.1071], ["Ga", 0.6667, 0.3333, 0.1071], ["Ga", 0.8333, 0.6667, 0.1071], ["Ga", 0.8333, 0.1667, 0.1071], ["N", 0.1667, 0.6667, 0.1203], ["N", 0.3333, 1.0, 0.1203], ["N", 0.1667, 0.1667, 0.1203], ["N", 0.3333, 0.5, 0.1203], ["N", 0.5, 0.8333, 0.1203], ["N", 0.5, 0.3333, 0.1203], ["N", 0.6667, 0.6667, 0.1203], ["N", 0.8333, 1.0, 0.1203], ["N", 0.6667, 0.1667, 0.1203], ["N", 0.8333, 0.5, 0.1203], ["N", 0.0, 0.8333, 0.1203], ["N", 1.0, 0.3333, 0.1203], ["Ga", 0.1667, 0.6667, 0.1606], ["Ga", 0.3333, 1.0, 0.1606], ["Ga", 0.1667, 0.1667, 0.1606], ["Ga", 0.3333, 0.5, 0.1606], ["Ga", 0.5, 0.8333, 0.1606], ["Ga", 0.5, 0.3333, 0.1606], ["Ga", 0.6667, 0.6667, 0.1606], ["Ga", 0.8333, 1.0, 0.1606], ["Ga", 0.6667, 0.1667, 0.1606], ["Ga", 0.8333, 0.5, 0.1606], ["Ga", 0.0, 0.8333, 0.1606], ["Ga", 1.0, 0.3333, 0.1606], ["N", 0.0, 0.5, 0.1738], ["N", 0.1667, 0.8333, 0.1738], ["N", 0.0, 0.0, 0.1738], ["N", 0.1667, 0.3333, 0.1738], ["N", 0.3333, 0.6667, 0.1738], ["N", 0.3333, 0.1667, 0.1738], ["N", 0.5, 0.5, 0.1738], ["N", 0.6667, 0.8333, 0.1738], ["N", 0.5, 0.0, 0.1738], ["N", 0.6667, 0.3333, 0.1738], ["N", 0.8333, 0.6667, 0.1738], ["N", 0.8333, 0.1667, 0.1738], ["Ga", 0.0, 0.5, 0.2141], ["Ga", 0.1667, 0.8333, 0.2141], ["Ga", 0.0, 0.0, 0.2141], ["Ga", 0.1667, 0.3333, 0.2141], ["Ga", 0.3333, 0.6667, 0.2141], ["Ga", 0.3333, 0.1667, 0.2141], ["Ga", 0.5, 0.5, 0.2141], ["Ga", 0.6667, 0.8333, 0.2141], ["Ga", 0.5, 0.0, 0.2141], ["Ga", 0.6667, 0.3333, 0.2141], ["Ga", 0.8333, 0.6667, 0.2141], ["Ga", 0.8333, 0.1667, 0.2141], ["N", 0.1667, 0.6667, 0.2273], ["N", 0.3333, 1.0, 0.2273], ["N", 0.1667, 0.1667, 0.2273], ["N", 0.3333, 0.5, 0.2273], ["N", 0.5, 0.8333, 0.2273], ["N", 0.5, 0.3333, 0.2273], ["N", 0.6667, 0.6667, 0.2273], ["N", 0.8333, 1.0, 0.2273], ["N", 0.6667, 0.1667, 0.2273], ["N", 0.8333, 0.5, 0.2273], ["N", 0.0, 0.8333, 0.2273], ["N", 1.0, 0.3333, 0.2273], ["H", 0.3333, 1.0, 0.2484], ["H", 0.1667, 0.1667, 0.2484], ["H", 0.3333, 0.5, 0.2484], ["H", 0.5, 0.8333, 0.2484], ["H", 0.6667, 0.6667, 0.2484], ["H", 0.6667, 0.1667, 0.2484], ["H", 0.8333, 0.5, 0.2484], ["H", 0.0, 0.8333, 0.2484], ["H", 1.0, 0.3333, 0.2484], ["O", 0.2636, 0.7471, 0.7553], ["Al", 0.0618, 0.04, 0.8286], ["N", 0.4998, 0.1314, 0.794], ["La", 0.7464, 0.1532, 0.7497], ["N", 0.4891, 0.497, 0.9569], ["O", 0.3387, 0.17, 0.6154], ["N", 0.1611, 0.2167, 0.8138], ["O", 0.4609, 0.485, 0.6136], ["O", 0.3466, 0.1681, 0.9599], ["La", 0.1441, 0.2293, 0.7616], ["Al", 0.9858, 0.8248, 0.6294], ["O", 0.4986, 0.979, 0.9667], ["N", 0.0995, 0.6896, 0.8274], ["N", 0.8277, 0.9561, 0.7098], ["O", 0.9666, 0.4757, 0.9627], ["O", 0.4059, 0.3393, 0.6769], ["La", 0.6131, 0.4571, 0.7084], ["O", 0.4403, 0.0389, 0.6726], ["O", 0.8655, 0.2011, 0.6174], ["O", 0.6481, 0.8045, 0.6178], ["La", 0.0451, 0.6761, 0.6834], ["Al", 0.5726, 0.0427, 0.6933], ["La", 0.9259, 0.8519, 0.7608], ["O", 0.685, 0.8246, 0.9619], ["Al", 0.6651, 0.6668, 0.9473], ["O", 0.0079, 0.882, 0.8076], ["La", 0.8245, 0.5073, 0.931], ["Al", 0.2331, 0.6452, 0.8391], ["La", 0.8867, 0.9792, 0.9328], ["Al", 0.9799, 0.3338, 0.9475], ["La", 0.7737, 0.0028, 0.6419], ["N", 0.7673, 0.6171, 0.8347], ["Al", 0.6266, 0.651, 0.8234], ["La", 0.4079, 0.1379, 0.7482], ["Al", 0.8377, 0.3663, 0.6813], ["O", 0.0653, 0.2447, 0.8924], ["Al", 0.9121, 0.1503, 0.6998], ["N", 0.5055, 0.0041, 0.7289], ["O", 0.9043, 0.6377, 0.7802], ["N", 0.7582, 0.1812, 0.6915], ["O", 0.3484, 0.3517, 0.8649], ["O", 0.4845, 0.7321, 0.7276], ["La", 0.1672, 0.1436, 0.6451], ["La", 0.0062, 0.3308, 0.8117], ["O", 0.9284, 0.4778, 0.71], ["O", 0.8564, 0.0802, 0.784], ["O", 0.9393, 0.7499, 0.7196], ["La", 0.0283, 0.538, 0.7532], ["Al", 0.3169, 0.4979, 0.9456], ["N", 0.9682, 0.458, 0.6512], ["O", 0.465, 0.1096, 0.8564], ["O", 0.1638, 0.0101, 0.7593], ["N", 0.5808, 0.327, 0.9129], ["N", 0.1509, 0.3584, 0.9584], ["Al", 0.4958, 0.8191, 0.8374], ["Al", 0.3773, 0.8146, 0.7258], ["O", 0.3422, 0.6738, 0.9596], ["Al", 0.1926, 0.0033, 0.9485], ["O", 0.8439, 0.1646, 0.9609], ["O", 0.9748, 0.8426, 0.6667], ["O", 0.3164, 0.6543, 0.6124], ["Al", 0.2966, 0.3788, 0.8309], ["Al", 0.7647, 0.9653, 0.8109], ["La", 0.8672, 0.1977, 0.8747], ["O", 0.1514, 0.8345, 0.6215], ["La", 0.4964, 0.7559, 0.8983], ["Al", 0.5747, 0.1222, 0.8275], ["O", 0.7989, 0.6439, 0.9637], ["Al", 0.3514, 0.8381, 0.9511], ["N", 0.1907, 0.4602, 0.8476], ["Al", 0.8644, 0.8188, 0.696], ["Al", 0.829, 0.4824, 0.6342], ["O", 0.3193, 0.515, 0.9091], ["Al", 0.6314, 0.8133, 0.7041], ["La", 0.2746, 0.424, 0.6946], ["O", 0.5764, 0.8919, 0.6781], ["O", 0.3757, 0.5792, 0.6594], ["La", 0.262, 0.8689, 0.7953], ["N", 0.3719, 0.7402, 0.8098], ["N", 0.3649, 0.779, 0.8648], ["O", 0.7309, 0.2819, 0.8373], ["O", 0.2083, 0.8583, 0.9629], ["N", 0.6749, 0.6831, 0.6919], ["N", 0.0376, 0.2309, 0.6709], ["N", 0.1595, 0.4466, 0.7767], ["Al", 0.4982, 0.3306, 0.9462], ["O", 0.0464, 0.997, 0.9651], ["O", 0.5281, 0.0068, 0.6186], ["La", 0.2643, 0.9302, 0.8784], ["O", 0.6012, 0.7465, 0.8514], ["O", 0.088, 0.9625, 0.8583], ["O", 0.8763, 0.3262, 0.9169], ["O", 0.8873, 0.0158, 0.8389], ["O", 0.7263, 0.0162, 0.9029], ["O", 0.2639, 0.7435, 0.6968], ["La", 0.5229, 0.2179, 0.6428], ["La", 0.3749, 0.8177, 0.6473], ["N", 0.741, 0.7297, 0.9123], ["N", 0.1642, 0.3457, 0.6192], ["La", 0.6271, 0.129, 0.9317], ["O", 0.7056, 0.3499, 0.6126], ["O", 0.6329, 0.9931, 0.8286], ["N", 0.8474, 0.6475, 0.6195], ["O", 0.352, 0.3515, 0.7361], ["O", 0.685, 0.7892, 0.7982], ["O", 0.4043, 0.8976, 0.9177], ["La", 0.5554, 0.348, 0.8674], ["Al", 0.2247, 0.3926, 0.8817], ["O", 0.646, 0.3295, 0.9637], ["La", 0.8478, 0.808, 0.8682], ["La", 0.6314, 0.6134, 0.6447], ["Al", 0.944, 0.6956, 0.816], ["O", 0.9841, 0.2441, 0.7312], ["O", 0.8558, 0.3508, 0.779], ["La", 0.3963, 0.6204, 0.7743], ["La", 0.6862, 0.394, 0.7935], ["Al", 0.3224, 0.5097, 0.6258], ["N", 0.9756, 0.9798, 0.6193], ["Al", 0.0122, 0.325, 0.6392], ["N", 0.7205, 0.4365, 0.6678], ["O", 0.1421, 0.9649, 0.9149], ["O", 0.4655, 0.4973, 0.814], ["O", 0.6301, 0.3351, 0.7471]]}, "structure_after_r2scan": {"lattice_angstrom": [[9.567, 5.524, 0.0], [-9.567, 5.524, 0.0], [0.0, 0.0, 48.513]], "sites_fractional": [["Ga", 0.001, 0.502, 0.5711], ["Ga", 0.1648, 0.8366, 0.5819], ["Ga", 0.9944, 0.9994, 0.5811], ["Ga", 0.1644, 0.3327, 0.5803], ["Ga", 0.3324, 0.6673, 0.575], ["Ga", 0.3305, 0.1658, 0.5777], ["Ga", 0.495, 0.4965, 0.5765], ["Ga", 0.6623, 0.828, 0.5796], ["Ga", 0.5025, 0.0002, 0.5801], ["Ga", 0.6687, 0.3339, 0.5756], ["Ga", 0.8339, 0.6634, 0.5803], ["Ga", 0.8335, 0.1712, 0.5789], ["N", 0.1652, 0.6725, 0.5649], ["N", 0.3328, 0.9972, 0.5664], ["N", 0.1623, 0.166, 0.5657], ["N", 0.3289, 0.4974, 0.5637], ["N", 0.501, 0.8346, 0.5649], ["N", 0.4998, 0.3321, 0.5644], ["N", 0.6671, 0.6641, 0.5658], ["N", 0.8282, 0.0001, 0.5663], ["N", 0.6664, 0.1653, 0.5648], ["N", 0.8345, 0.5019, 0.5634], ["N", 0.999, 0.8332, 0.5662], ["N", 0.0001, 0.3342, 0.5646], ["Ga", 0.1678, 0.67, 0.5242], ["Ga", 0.3332, 0.999, 0.5259], ["Ga", 0.1654, 0.1661, 0.5256], ["Ga", 0.3322, 0.4986, 0.5243], ["Ga", 0.5018, 0.835, 0.525], ["Ga", 0.4993, 0.3329, 0.5245], ["Ga", 0.6674, 0.667, 0.5254], ["Ga", 0.8329, 0.9995, 0.5259], ["Ga", 0.6664, 0.1653, 0.5249], ["Ga", 0.8322, 0.5012, 0.5236], ["Ga", 0.0003, 0.8338, 0.5261], ["Ga", 0.0003, 0.3314, 0.5242], ["N", 0.0, 0.5, 0.5116], ["N", 0.1667, 0.8333, 0.5116], ["N", 0.0, 0.0, 0.5116], ["N", 0.1667, 0.3333, 0.5116], ["N", 0.3333, 0.6667, 0.5116], ["N", 0.3333, 0.1667, 0.5116], ["N", 0.5, 0.5, 0.5116], ["N", 0.6667, 0.8333, 0.5116], ["N", 0.5, 0.0, 0.5116], ["N", 0.6667, 0.3333, 0.5116], ["N", 0.8333, 0.6667, 0.5116], ["N", 0.8333, 0.1667, 0.5116], ["Ga", 0.0, 0.5, 0.4713], ["Ga", 0.1667, 0.8333, 0.4713], ["Ga", 0.0, 0.0, 0.4713], ["Ga", 0.1667, 0.3333, 0.4713], ["Ga", 0.3333, 0.6667, 0.4713], ["Ga", 0.3333, 0.1667, 0.4713], ["Ga", 0.5, 0.5, 0.4713], ["Ga", 0.6667, 0.8333, 0.4713], ["Ga", 0.5, 0.0, 0.4713], ["Ga", 0.6667, 0.3333, 0.4713], ["Ga", 0.8333, 0.6667, 0.4713], ["Ga", 0.8333, 0.1667, 0.4713], ["N", 0.1667, 0.6667, 0.4581], ["N", 0.3333, 1.0, 0.4581], ["N", 0.1667, 0.1667, 0.4581], ["N", 0.3333, 0.5, 0.4581], ["N", 0.5, 0.8333, 0.4581], ["N", 0.5, 0.3333, 0.4581], ["N", 0.6667, 0.6667, 0.4581], ["N", 0.8333, 1.0, 0.4581], ["N", 0.6667, 0.1667, 0.4581], ["N", 0.8333, 0.5, 0.4581], ["N", 0.0, 0.8333, 0.4581], ["N", 1.0, 0.3333, 0.4581], ["Ga", 0.1667, 0.6667, 0.4177], ["Ga", 0.3333, 1.0, 0.4177], ["Ga", 0.1667, 0.1667, 0.4177], ["Ga", 0.3333, 0.5, 0.4177], ["Ga", 0.5, 0.8333, 0.4177], ["Ga", 0.5, 0.3333, 0.4177], ["Ga", 0.6667, 0.6667, 0.4177], ["Ga", 0.8333, 1.0, 0.4177], ["Ga", 0.6667, 0.1667, 0.4177], ["Ga", 0.8333, 0.5, 0.4177], ["Ga", 0.0, 0.8333, 0.4177], ["Ga", 1.0, 0.3333, 0.4177], ["N", 0.0, 0.5, 0.4046], ["N", 0.1667, 0.8333, 0.4046], ["N", 0.0, 0.0, 0.4046], ["N", 0.1667, 0.3333, 0.4046], ["N", 0.3333, 0.6667, 0.4046], ["N", 0.3333, 0.1667, 0.4046], ["N", 0.5, 0.5, 0.4046], ["N", 0.6667, 0.8333, 0.4046], ["N", 0.5, 0.0, 0.4046], ["N", 0.6667, 0.3333, 0.4046], ["N", 0.8333, 0.6667, 0.4046], ["N", 0.8333, 0.1667, 0.4046], ["Ga", 0.0, 0.5, 0.3642], ["Ga", 0.1667, 0.8333, 0.3642], ["Ga", 0.0, 0.0, 0.3642], ["Ga", 0.1667, 0.3333, 0.3642], ["Ga", 0.3333, 0.6667, 0.3642], ["Ga", 0.3333, 0.1667, 0.3642], ["Ga", 0.5, 0.5, 0.3642], ["Ga", 0.6667, 0.8333, 0.3642], ["Ga", 0.5, 0.0, 0.3642], ["Ga", 0.6667, 0.3333, 0.3642], ["Ga", 0.8333, 0.6667, 0.3642], ["Ga", 0.8333, 0.1667, 0.3642], ["N", 0.1667, 0.6667, 0.351], ["N", 0.3333, 1.0, 0.351], ["N", 0.1667, 0.1667, 0.351], ["N", 0.3333, 0.5, 0.351], ["N", 0.5, 0.8333, 0.351], ["N", 0.5, 0.3333, 0.351], ["N", 0.6667, 0.6667, 0.351], ["N", 0.8333, 1.0, 0.351], ["N", 0.6667, 0.1667, 0.351], ["N", 0.8333, 0.5, 0.351], ["N", 0.0, 0.8333, 0.351], ["N", 1.0, 0.3333, 0.351], ["H", 0.3333, 1.0, 0.33], ["H", 0.1667, 0.1667, 0.33], ["H", 0.3333, 0.5, 0.33], ["H", 0.5, 0.8333, 0.33], ["H", 0.6667, 0.6667, 0.33], ["H", 0.6667, 0.1667, 0.33], ["H", 0.8333, 0.5, 0.33], ["H", 0.0, 0.8333, 0.33], ["H", 1.0, 0.3333, 0.33], ["Ga", 0.9978, 0.4983, 0.0001], ["Ga", 0.1695, 0.8341, 0.0015], ["Ga", 0.0067, 0.0011, 0.0018], ["Ga", 0.1628, 0.3346, 0.9967], ["Ga", 0.336, 0.6656, 0.0], ["Ga", 0.336, 0.1699, 0.0002], ["Ga", 0.4993, 0.5007, 0.9979], ["Ga", 0.6691, 0.8342, 0.9995], ["Ga", 0.5028, 0.0011, 0.0037], ["Ga", 0.6683, 0.3349, 0.001], ["Ga", 0.8305, 0.6641, 0.0011], ["Ga", 0.8359, 0.1658, 0.9996], ["N", 0.1683, 0.6658, 0.0125], ["N", 0.3343, 0.0034, 0.0142], ["N", 0.1711, 0.1727, 0.013], ["N", 0.3332, 0.4991, 0.0123], ["N", 0.5018, 0.8308, 0.0139], ["N", 0.5003, 0.3358, 0.013], ["N", 0.6639, 0.6654, 0.0134], ["N", 0.8369, 0.0, 0.0128], ["N", 0.6712, 0.1688, 0.0136], ["N", 0.8339, 0.5003, 0.014], ["N", 0.0008, 0.8298, 0.0136], ["N", 0.9989, 0.3327, 0.0134], ["Ga", 0.1668, 0.666, 0.0533], ["Ga", 0.3332, 0.0012, 0.0542], ["Ga", 0.1679, 0.169, 0.0532], ["Ga", 0.3332, 0.4992, 0.0527], ["Ga", 0.5003, 0.8318, 0.0539], ["Ga", 0.4997, 0.3343, 0.0533], ["Ga", 0.6654, 0.666, 0.0533], ["Ga", 0.8334, 0.0001, 0.0533], ["Ga", 0.6685, 0.1679, 0.0538], ["Ga", 0.8337, 0.5001, 0.0538], ["Ga", 0.9997, 0.8324, 0.0538], ["Ga", 0.0004, 0.3331, 0.0532], ["N", 0.0, 0.5, 0.0667], ["N", 0.1667, 0.8333, 0.0667], ["N", 0.0, 0.0, 0.0667], ["N", 0.1667, 0.3333, 0.0667], ["N", 0.3333, 0.6667, 0.0667], ["N", 0.3333, 0.1667, 0.0667], ["N", 0.5, 0.5, 0.0667], ["N", 0.6667, 0.8333, 0.0667], ["N", 0.5, 0.0, 0.0667], ["N", 0.6667, 0.3333, 0.0667], ["N", 0.8333, 0.6667, 0.0667], ["N", 0.8333, 0.1667, 0.0667], ["Ga", 0.0, 0.5, 0.1071], ["Ga", 0.1667, 0.8333, 0.1071], ["Ga", 0.0, 0.0, 0.1071], ["Ga", 0.1667, 0.3333, 0.1071], ["Ga", 0.3333, 0.6667, 0.1071], ["Ga", 0.3333, 0.1667, 0.1071], ["Ga", 0.5, 0.5, 0.1071], ["Ga", 0.6667, 0.8333, 0.1071], ["Ga", 0.5, 0.0, 0.1071], ["Ga", 0.6667, 0.3333, 0.1071], ["Ga", 0.8333, 0.6667, 0.1071], ["Ga", 0.8333, 0.1667, 0.1071], ["N", 0.1667, 0.6667, 0.1203], ["N", 0.3333, 1.0, 0.1203], ["N", 0.1667, 0.1667, 0.1203], ["N", 0.3333, 0.5, 0.1203], ["N", 0.5, 0.8333, 0.1203], ["N", 0.5, 0.3333, 0.1203], ["N", 0.6667, 0.6667, 0.1203], ["N", 0.8333, 1.0, 0.1203], ["N", 0.6667, 0.1667, 0.1203], ["N", 0.8333, 0.5, 0.1203], ["N", 0.0, 0.8333, 0.1203], ["N", 1.0, 0.3333, 0.1203], ["Ga", 0.1667, 0.6667, 0.1606], ["Ga", 0.3333, 1.0, 0.1606], ["Ga", 0.1667, 0.1667, 0.1606], ["Ga", 0.3333, 0.5, 0.1606], ["Ga", 0.5, 0.8333, 0.1606], ["Ga", 0.5, 0.3333, 0.1606], ["Ga", 0.6667, 0.6667, 0.1606], ["Ga", 0.8333, 1.0, 0.1606], ["Ga", 0.6667, 0.1667, 0.1606], ["Ga", 0.8333, 0.5, 0.1606], ["Ga", 0.0, 0.8333, 0.1606], ["Ga", 1.0, 0.3333, 0.1606], ["N", 0.0, 0.5, 0.1738], ["N", 0.1667, 0.8333, 0.1738], ["N", 0.0, 0.0, 0.1738], ["N", 0.1667, 0.3333, 0.1738], ["N", 0.3333, 0.6667, 0.1738], ["N", 0.3333, 0.1667, 0.1738], ["N", 0.5, 0.5, 0.1738], ["N", 0.6667, 0.8333, 0.1738], ["N", 0.5, 0.0, 0.1738], ["N", 0.6667, 0.3333, 0.1738], ["N", 0.8333, 0.6667, 0.1738], ["N", 0.8333, 0.1667, 0.1738], ["Ga", 0.0, 0.5, 0.2141], ["Ga", 0.1667, 0.8333, 0.2141], ["Ga", 0.0, 0.0, 0.2141], ["Ga", 0.1667, 0.3333, 0.2141], ["Ga", 0.3333, 0.6667, 0.2141], ["Ga", 0.3333, 0.1667, 0.2141], ["Ga", 0.5, 0.5, 0.2141], ["Ga", 0.6667, 0.8333, 0.2141], ["Ga", 0.5, 0.0, 0.2141], ["Ga", 0.6667, 0.3333, 0.2141], ["Ga", 0.8333, 0.6667, 0.2141], ["Ga", 0.8333, 0.1667, 0.2141], ["N", 0.1667, 0.6667, 0.2273], ["N", 0.3333, 1.0, 0.2273], ["N", 0.1667, 0.1667, 0.2273], ["N", 0.3333, 0.5, 0.2273], ["N", 0.5, 0.8333, 0.2273], ["N", 0.5, 0.3333, 0.2273], ["N", 0.6667, 0.6667, 0.2273], ["N", 0.8333, 1.0, 0.2273], ["N", 0.6667, 0.1667, 0.2273], ["N", 0.8333, 0.5, 0.2273], ["N", 0.0, 0.8333, 0.2273], ["N", 1.0, 0.3333, 0.2273], ["H", 0.3333, 1.0, 0.2484], ["H", 0.1667, 0.1667, 0.2484], ["H", 0.3333, 0.5, 0.2484], ["H", 0.5, 0.8333, 0.2484], ["H", 0.6667, 0.6667, 0.2484], ["H", 0.6667, 0.1667, 0.2484], ["H", 0.8333, 0.5, 0.2484], ["H", 0.0, 0.8333, 0.2484], ["H", 1.0, 0.3333, 0.2484], ["O", 0.2638, 0.7476, 0.756], ["Al", 0.058, 0.0417, 0.8291], ["N", 0.5028, 0.1286, 0.7937], ["La", 0.7469, 0.1403, 0.7497], ["N", 0.4916, 0.4992, 0.9566], ["O", 0.3365, 0.1724, 0.6151], ["N", 0.159, 0.2163, 0.8136], ["O", 0.4626, 0.489, 0.614], ["O", 0.346, 0.1684, 0.9597], ["La", 0.151, 0.2358, 0.7606], ["Al", 0.9857, 0.8256, 0.6297], ["O", 0.5015, 0.9807, 0.9667], ["N", 0.0994, 0.7044, 0.8345], ["N", 0.8241, 0.9564, 0.7095], ["O", 0.9675, 0.4779, 0.9625], ["O", 0.3708, 0.3258, 0.6774], ["La", 0.5721, 0.444, 0.7078], ["O", 0.437, 0.0347, 0.6731], ["O", 0.8607, 0.1986, 0.6169], ["O", 0.6468, 0.8078, 0.6178], ["La", 0.042, 0.6758, 0.6838], ["Al", 0.5702, 0.0396, 0.6936], ["La", 0.9273, 0.8534, 0.7619], ["O", 0.6895, 0.8276, 0.9617], ["Al", 0.6703, 0.6712, 0.9472], ["O", 0.0017, 0.8804, 0.8092], ["La", 0.8242, 0.5082, 0.9299], ["Al", 0.2243, 0.6396, 0.8419], ["La", 0.8999, 0.9857, 0.9304], ["Al", 0.9823, 0.3368, 0.9474], ["La", 0.78, 0.0039, 0.6428], ["N", 0.7615, 0.6101, 0.8349], ["Al", 0.62, 0.6436, 0.824], ["La", 0.4084, 0.1252, 0.7503], ["Al", 0.8278, 0.3652, 0.6817], ["O", 0.0641, 0.2398, 0.8951], ["Al", 0.9076, 0.149, 0.6993], ["N", 0.5044, 0.9992, 0.7292], ["O", 0.9193, 0.6396, 0.7827], ["N", 0.7535, 0.1799, 0.6918], ["O", 0.342, 0.3483, 0.8657], ["O", 0.4868, 0.734, 0.729], ["La", 0.1712, 0.1517, 0.6465], ["La", 0.0008, 0.3212, 0.8111], ["O", 0.9296, 0.4757, 0.7095], ["O", 0.8507, 0.0643, 0.783], ["O", 0.9469, 0.7583, 0.7205], ["La", 0.0246, 0.5358, 0.753], ["Al", 0.3186, 0.4999, 0.9458], ["N", 0.9601, 0.4558, 0.6513], ["O", 0.4558, 0.0985, 0.855], ["O", 0.1602, 0.0156, 0.7593], ["N", 0.5807, 0.3244, 0.9125], ["N", 0.1529, 0.3616, 0.9587], ["Al", 0.4877, 0.8099, 0.8378], ["Al", 0.3754, 0.8094, 0.7264], ["O", 0.3442, 0.6765, 0.9596], ["Al", 0.1922, 0.0027, 0.9485], ["O", 0.8467, 0.1683, 0.9608], ["O", 0.9659, 0.8374, 0.6668], ["O", 0.3171, 0.6551, 0.6121], ["Al", 0.2894, 0.3755, 0.8319], ["Al", 0.7574, 0.9563, 0.8109], ["La", 0.8746, 0.2058, 0.8746], ["O", 0.1498, 0.8333, 0.6212], ["La", 0.4989, 0.7586, 0.899], ["Al", 0.5728, 0.1155, 0.8274], ["O", 0.8003, 0.643, 0.9636], ["Al", 0.3541, 0.8414, 0.9511], ["N", 0.1777, 0.4511, 0.8493], ["Al", 0.8625, 0.8173, 0.6971], ["Al", 0.8215, 0.4803, 0.6347], ["O", 0.3178, 0.5155, 0.9095], ["Al", 0.6292, 0.8109, 0.7048], ["La", 0.2462, 0.4333, 0.6944], ["O", 0.5742, 0.8889, 0.6786], ["O", 0.3744, 0.5821, 0.6594], ["La", 0.2562, 0.8608, 0.7975], ["N", 0.3561, 0.7285, 0.8113], ["N", 0.3633, 0.7718, 0.8662], ["O", 0.7265, 0.2747, 0.8375], ["O", 0.2108, 0.8602, 0.9631], ["N", 0.6743, 0.6809, 0.6929], ["N", 0.0245, 0.2258, 0.6693], ["N", 0.1513, 0.4448, 0.7772], ["Al", 0.499, 0.3307, 0.9458], ["O", 0.0476, 0.9992, 0.9652], ["O", 0.5195, 0.006, 0.6181], ["La", 0.2537, 0.9199, 0.8777], ["O", 0.5968, 0.7417, 0.8515], ["O", 0.0852, 0.9713, 0.8595], ["O", 0.8802, 0.3311, 0.9168], ["O", 0.8834, 0.0198, 0.8383], ["O", 0.7311, 0.0197, 0.9023], ["O", 0.2591, 0.7265, 0.6979], ["La", 0.5191, 0.2115, 0.6424], ["La", 0.3768, 0.8163, 0.6474], ["N", 0.7448, 0.7311, 0.9122], ["N", 0.1617, 0.3495, 0.6192], ["La", 0.6303, 0.1292, 0.9311], ["O", 0.7012, 0.3497, 0.6124], ["O", 0.623, 0.9819, 0.8273], ["N", 0.8466, 0.6477, 0.6194], ["O", 0.3434, 0.3932, 0.7347], ["O", 0.6766, 0.7796, 0.7985], ["O", 0.4046, 0.9017, 0.9177], ["La", 0.5472, 0.3383, 0.8667], ["Al", 0.2209, 0.3888, 0.8831], ["O", 0.6455, 0.3291, 0.9633], ["La", 0.8443, 0.8055, 0.8681], ["La", 0.6353, 0.618, 0.6452], ["Al", 0.9432, 0.6957, 0.8184], ["O", 0.9897, 0.2449, 0.7297], ["O", 0.8475, 0.3414, 0.7774], ["La", 0.3901, 0.6152, 0.7743], ["La", 0.6854, 0.3925, 0.7935], ["Al", 0.3227, 0.5111, 0.6262], ["N", 0.9761, 0.9805, 0.6195], ["Al", 0.0053, 0.3244, 0.6387], ["N", 0.7076, 0.4305, 0.6676], ["O", 0.1339, 0.9592, 0.9155], ["O", 0.4579, 0.4915, 0.8147], ["O", 0.6045, 0.3464, 0.7486]]}, "definitions": "The barrier for holes is the channel's valence edge less the insulator's, and that for electrons is the insulator's conduction edge less the channel's. By our own rule, the glass's valence edge passes over one filled level for every 20 anions, which in oxides usually puts it 0.2 to 0.7 eV under the highest, and with nitrogen can put it further. Its conduction edge passes over up to as many empty levels that are spread over fewer than ten atoms.", "run_times": ["r²SCAN and HSE06 on the channel's crystal (4 atoms): 11 s on 16 vCPUs (Intel Xeon).", "melt, quench and vibrations of the glass with PET-MAD, 6 runs (106 atoms): 1,598 to 2,016 s each on 4 vCPUs (AMD EPYC).", "r²SCAN relaxation of the glass in the DFT code, 6 runs (106 atoms): 234 to 486 s each on 16 vCPUs (AMD EPYC).", "levels of the glass in the DFT code, once with HSE06 and twice with dielectric-dependent PBE0, 6 runs (106 atoms): 245 to 659 s each on 16 vCPUs (AMD EPYC, Intel Xeon).", "melt and quench of the insulator on the channel with PET-MAD, 10 runs (291 atoms): 1,149 to 1,602 s each on 16 vCPUs (AMD EPYC).", "r²SCAN relaxation of the stack in the DFT code, 10 runs (381 atoms): 429 to 1,952 s each on 16 vCPUs (AMD EPYC, Intel Xeon)."]}